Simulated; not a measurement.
{"formula": "Y6GaSe3S2", "space_group": "C2/m", "property": "plasma frequency and Fermi velocity", "method": {"name": "r²SCAN", "program": "The DFT code and BoltzTraP2 26.3.1", "known_error": "In our tests on 28 metals, its plasma frequencies missed the measured ones by 13% in the median and were mostly too high, most of all in the magnets Fe and FeSn, at 1.7 and 2.6 times the measured."}, "notes": ["BoltzTraP2 interpolated the bands from 1642 irreducible k-points. The sums over the Fermi surface are at 300 K, without spin–orbit coupling. The plasma frequency is Drude's, unscreened. All electrons are taken to have one mean free path λ, which isn't calculated. Correlations that make electrons heavier are left out."], "values": {"plasma_frequency_eV": 4.08, "rms_fermi_velocity_1e5_m_per_s": 6.56, "resistivity_times_mean_free_path_1e-16_ohm_m2": 19.9, "lowest_plasma_frequency_eV": 3.57, "highest_plasma_frequency_eV": 4.35, "resistivity_times_mean_free_path_along_best_axis_1e-16_ohm_m2": 17.5, "resistivity_times_mean_free_path_along_worst_axis_1e-16_ohm_m2": 25.5}, "structure": {"cell": {"a": 6.973, "b": 12.08, "c": 7.075, "beta": 109.16}, "sites": [["Y", "4i", 0.2539, 0, 0.7667], ["Y", "8j", 0.2436, 0.1658, 0.2335], ["Ga", "2a", 0, 0, 0], ["Se", "2d", 0, 0.5, 0.5], ["Se", "4h", 0, 0.1678, 0.5], ["S", "4g", 0, 0.3335, 0]], "relaxed_in": "r²SCAN", "starting_structure": "a calculated one from the Alexandria database"}, "ground_state": {"method": "r²SCAN", "program": "dft", "energy_above_hull_meV_per_atom": 1, "magnetic_order": "none"}, "notes_on_the_results": {"notes": ["The plasma frequency is 4.35 eV along b, 4.26 at 2° from a and 3.57 at 2° from the normal to the ab plane, with a root mean square of 4.08. On their own k-mesh, these sums have 0.35 states per eV and atom at the Fermi level.", "The resistivity times λ is 17.5 × 10⁻¹⁶ Ω m² along b, 18.5 at 3° from a and 25.5 at 3° from the normal to the ab plane, with a harmonic mean of 19.9."]}, "run_times": {"this_property": ["r²SCAN single point with band energies, 7 runs (12 atoms, 180 k-points): from 16 s (bands at 88 k-points) to 60 s (bands at 1,642 k-points) on 16 vCPUs (AMD EPYC), summing to 3.0 min.", "BoltzTraP2, band interpolation and Boltzmann transport, 4 runs (12 atoms, 5 bands): from 6 s (88 irreducible k-points) to 12 s (1,642 irreducible k-points) on 4 vCPUs (AMD EPYC), summing to 30 s.", "Together these used 51 vCPU-minutes."]}}